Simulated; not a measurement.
{"formula": "PbS", "space_group": "Pnma", "property": "Seebeck coefficient against doping and temperature", "of": {"carriers": "holes"}, "method": {"name": "Boltzmann equation at a constant relaxation time, on HSE06's bands with spin–orbit coupling, as our own script fitted them to its levels and r²SCAN's", "program": "The DFT code and BoltzTraP2 26.3.1", "known_error": "In our only tests with gaps over 1 eV in r²SCAN, on three oxides and TiCoSb, whose gaps reach 2.2 eV, it fell short of all 14 measured coefficients, typically by a third. Our checks add no k-points between the lines that a note describes, so a value can occasionally be off by several times what they show, above all where many bands cross near an edge, as in a supercell."}, "notes": ["Each mass is that of one parabolic band with as many holes and the same conductivity or Seebeck coefficient.", "The values without an axis are for grains of all orientations side by side.", "While one sign of carrier conducts, the coefficient depends on how the relaxation time changes with energy, and not on its length. The second set of values has scattering in proportion to the density of states, which in doped crystals missed measurements by more, nearly always falling short, and sometimes had the wrong sign.", "Doping only moves the Fermi level in the static crystal's bands, which is crude at 10²¹ per cm³. Phonon drag and polarons are left out, and whether the crystal can be so doped or so heated isn't calculated.", "The remaining notes are on the crystal's structure and ground state.", "Without spin–orbit coupling, the gap in r²SCAN+rVV10 of a compound of Pb, Bi or Po can be far wider than the real one, as it is in PbTe and Bi₂Te₃.", "With spin–orbit coupling a gap in r²SCAN+rVV10 is usually too narrow, so it needn't be nearer the real one than the gap without."], "caution": "The crystal's structure or ground state is in some doubt; see the notes after the results.", "structure": {"cell": {"a": 11.773, "b": 4.202, "c": 4.236}, "sites": [["Pb", "4c", 0.1254, 0.25, 0.137], ["S", "4c", 0.3566, 0.25, 0.0793]], "relaxed_in": "r²SCAN+rVV10", "starting_structure": "a calculated one from the Materials Project"}, "values": {"net_doping_per_cm3": [1e+18, 1e+19, 1e+20, 1e+21], "seebeck_coefficient_microvolt_per_K": {"300 K": [454, 264, 118, 53], "600 K": [584, 388, 211, 99], "900 K": [671, 476, 288, 144]}, "seebeck_coefficient_with_scattering_by_density_of_states_microvolt_per_K": {"300 K": [381, 190, 54, -24], "600 K": [485, 290, 114, -6], "900 K": [556, 361, 173, 28]}, "seebeck_coefficient_by_axis_microvolt_per_K": {"a": {"300 K": [448, 258, 114, 83], "600 K": [588, 393, 221, 137], "900 K": [691, 500, 315, 176]}, "b": {"300 K": [457, 266, 118, 48], "600 K": [584, 388, 209, 92], "900 K": [668, 471, 283, 137]}, "c": {"300 K": [452, 262, 119, 52], "600 K": [584, 388, 211, 98], "900 K": [671, 475, 287, 142]}}, "conductivity_over_relaxation_time_1e18_per_ohm_m_s": {"300 K": [0.082, 0.81, 7.5, 49], "600 K": [0.07, 0.69, 6.5, 44], "900 K": [0.055, 0.55, 5.2, 39]}, "conductivity_over_relaxation_time_by_axis_1e18_per_ohm_m_s": {"a": {"300 K": [0.023, 0.23, 2.1, 14], "600 K": [0.019, 0.19, 1.8, 14], "900 K": [0.016, 0.16, 1.6, 13]}, "b": {"300 K": [0.12, 1.2, 11, 72], "600 K": [0.1, 1.0, 9.5, 63], "900 K": [0.079, 0.78, 7.5, 54]}, "c": {"300 K": [0.11, 1.0, 9.5, 62], "600 K": [0.089, 0.88, 8.3, 56], "900 K": [0.07, 0.69, 6.6, 49]}}, "undoped_seebeck_coefficient_microvolt_per_K": {"600 K": -59, "900 K": -96}, "undoped_seebeck_coefficient_with_scattering_by_density_of_states_microvolt_per_K": {"600 K": -208, "900 K": -205}, "undoped_seebeck_coefficient_by_axis_microvolt_per_K": {"a": {"600 K": -827, "900 K": -686}, "b": {"600 K": 142, "900 K": 105}, "c": {"600 K": 178, "900 K": 151}}, "undoped_conductivity_over_relaxation_time_1e18_per_ohm_m_s": {"600 K": 2e-05, "900 K": 0.003}, "undoped_conductivity_over_relaxation_time_by_axis_1e18_per_ohm_m_s": {"a": {"600 K": 1.4e-05, "900 K": 0.0025}, "b": {"600 K": 2.6e-05, "900 K": 0.0035}, "c": {"600 K": 2.2e-05, "900 K": 0.003}}, "undoped_carriers_of_each_sign_per_cm3": {"600 K": 140000000000000.0, "900 K": 2.4e+16}, "fermi_level_below_the_valence_band_top_eV": {"300 K": [-0.07, 0.0, 0.09, 0.28], "600 K": [-0.21, -0.08, 0.05, 0.25], "900 K": [-0.38, -0.2, -0.02, 0.21]}, "conductivity_mass_in_electron_masses": {"300 K": [0.34, 0.35, 0.38, 0.57], "600 K": [0.4, 0.41, 0.43, 0.64], "900 K": [0.51, 0.52, 0.54, 0.73]}, "seebeck_mass_in_electron_masses": {"300 K": [0.74, 0.76, 0.95, 1.8], "600 K": [1.0, 1.0, 1.1, 1.8], "900 K": [1.3, 1.3, 1.4, 1.9]}, "highest_power_factor_over_relaxation_time_1e10_W_per_m_K2_s": {"300 K": 14, "600 K": 43, "900 K": 80}, "doping_at_that_power_factor_per_cm3": {"300 K": 1e+21, "600 K": 1e+21, "900 K": 1e+21}, "seebeck_coefficient_at_that_power_factor_microvolt_per_K": {"300 K": 53, "600 K": 99, "900 K": 144}, "with_a_coefficient_of_at_least_100_microvolt_per_K": {"highest_power_factor_over_relaxation_time_1e10_W_per_m_K2_s": {"300 K": 11, "600 K": 43}, "doping_at_that_power_factor_per_cm3": {"300 K": 1e+20, "600 K": 1e+21}, "seebeck_coefficient_at_that_power_factor_microvolt_per_K": {"300 K": 101, "600 K": 100}}, "gap_of_these_bands_eV": 1.31}, "ground_state": {"method": "r²SCAN+rVV10", "program": "dft", "energy_above_hull_meV_per_atom": 14, "magnetic_order": "none"}, "notes_on_the_results": {"notes": ["The bands are r²SCAN's, corrected by a fit to HSE06's own levels at 56 k-points. Near the edges the fit misses a point that is left out of it by about 2 meV, on average.", "The bands have a gap of 1.31 eV, against a gap of 1.06 eV in r²SCAN with spin–orbit coupling.", "Within 0.3 eV of their top, the valence bands have maxima at a point near k = (0, 0, 0.39) (2 valleys), at a point near k = (0, 0.38, 0) (2 valleys, 0.07 eV lower), at a point near k = (0, 0.25, 0.24) (4 valleys, 0.26 eV lower) and at a point near k = (0.5, 0.42, 0) (2 valleys, 0.27 eV lower). Here k is in the reciprocal axes of the conventional cell. Valleys with a barrier of under 15 meV between them count as one. Where two bands cross, the interpolation can make the crossing look like a valley.", "The sums count the calculated bands' states within 1.2 eV of the band edges, with BoltzTraP2's limit on the Fermi function's argument (fd._FD_XMAX) set to 60. For the second set, our script finds the mean squared velocity at each energy in bins of 0.005 meV, on up to eight randomly shifted k-meshes.", "BoltzTraP2 interpolated the bands from 2,082 k-points that symmetry leaves distinct, and misses further points near the edges by about 1 meV. The crystal's lattice planes lie up to 11.8 Å apart, so each k-point near a band edge was put on a line of 16 across the zone, at right angles to those planes. As a check, the sums were repeated with lines of half as many, and with a Fourier series that is smoother from one line to the next, each time with other random shifts. That changes the given tables of Seebeck coefficients and conductivities by 3% or less, with a coefficient's size taken as at least 86 μV/K and at most 500.", "The undoped values hang on the gap, and the coefficient above all on the assumption that electrons and holes have the same relaxation time. At 600 and 900 K they hold only for a perfect crystal, since a real one's defects can outnumber so few carriers. At 300 K so few carriers cross the gap that they aren't given.", "The highest power factor is sought among the dopings of 10¹⁷ to 10²¹ per cm³ that give the coefficient the carriers' own sign, and leave the Fermi level within 0.5 eV of the gap. At 300, 600 and 900 K it is still rising at one of those limits. At 300 and 600 K its coefficient is under 100 μV/K in size, so the carriers' own conduction of heat would leave a poor thermoelectric.", "The remaining notes are on the crystal's structure and ground state.", "Started from a learned potential's guess instead, DFT relaxes the crystal into another form, with space group Fm-3m and 26.22 Å³ per atom, which is 14 meV per atom lower.", "The crystal lies 14 meV per atom above another structure of this formula, a measured one (COD 9013402) in space group Fm-3m."]}, "run_times": {"this_property": ["r²SCAN single point, 2 runs (8 atoms): 7 s (50 k-points) and 10 s (196 k-points) on 4 vCPUs (AMD EPYC).", "r²SCAN single point with band energies, 2 runs (8 atoms, 50 k-points): 8 s (bands at 20 k-points) and 15 s (bands at 91 k-points) on 4 vCPUs (AMD EPYC).", "r²SCAN+SOC single point with band energies, 17 runs (8 atoms, 50 k-points): from 9 s (bands at 14 k-points) to 68 s (bands at 151 k-points) on 16 vCPUs, summing to 8.8 min.", "r²SCAN+SOC single point with band energies (8 atoms, 50 k-points, bands at 8 k-points): 17 s on 4 vCPUs (AMD EPYC).", "Gaussian-process model of a hybrid's correction to the bands, 3 runs: 2 s each on 4 vCPUs (AMD EPYC), summing to 6 s.", "HSE06+SOC single point with band energies, 2 runs (8 atoms, 18 k-points, light settings): 84 s (bands at 20 k-points) and 92 s (bands at 28 k-points) on 16 vCPUs (AMD EPYC).", "BoltzTraP2, band interpolation and Boltzmann transport, 3 runs (8 atoms, 8 bands): from 19 s (1,083 irreducible k-points) to 37 s (2,082 irreducible k-points) on 4 vCPUs (AMD EPYC), summing to 90 s.", "BoltzTraP2, band interpolation and search for valleys (8 atoms, 8 bands, 433 irreducible k-points): 3 s on 4 vCPUs (AMD EPYC).", "Together these used 3.3 vCPU-hours."]}}